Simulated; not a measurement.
{"formula": "C14H8Br2S2", "space_group": "C2/c", "property": "relaxed structure and formation energy", "method": {"name": "r²SCAN+rVV10", "program": "dft", "known_error": "On molecular and organic crystals with hydrogen in our tests, none with a Hubbard U, it put 14 formation energies 0.1 eV per atom below their measured enthalpies, and made volumes 5% too small, on average. Its competing phases and elements may have used any of our builds. Put on one zero, their energies agreed within 0.13 meV per atom in nine of ten, but about one magnetic run in fifty ended in another state."}, "notes": ["The hull is built from a list of measured and predicted phases of these elements, in the same method. Most of those were relaxed by a learned potential and then loosely by DFT, which in a few left the potential's cell as it was.", "The formation energy leaves out zero-point energy, which matters with so much hydrogen.", "The cohesive energy is relative to free atoms, and not to free molecules.", "An organic compound can lie far above the hull and still keep, since its bonds change only over high barriers.", "The groups are judged by their atoms' distances, and leave out bonds to metals.", "A label such as C1 counts that element's sites, in the structure's order.", "The formation energy is relative to graphite, H₂ molecules, orthorhombic S₈ and solid Br₂.", "Our list of phases has no other structure of this formula, so none was compared.", "In a crystal of molecules, the gap in r²SCAN+rVV10 was typically 35 to 45% narrower than by G₀W₀ in our tests."], "structure": {"cell": {"a": 21.833, "b": 4.06, "c": 14.368, "beta": 103.54}, "sites": [["C", "8f", 0.0321, 0.1118, 0.2873], ["C", "8f", 0.0585, 0.1829, 0.6537], ["C", "8f", 0.0802, 0.0679, 0.7475], ["C", "8f", 0.0974, 0.3574, 0.6072], ["C", "8f", 0.1425, 0.1294, 0.7932], ["C", "8f", 0.1594, 0.416, 0.6555], ["C", "8f", 0.1824, 0.3039, 0.7487], ["H", "8f", 0.0477, 0.3625, 0.3077], ["H", "8f", 0.0797, 0.4471, 0.5349], ["H", "8f", 0.19, 0.4473, 0.12], ["H", "8f", 0.2304, 0.3557, 0.7865], ["S", "8f", 0.0197, 0.0798, 0.8985], ["Br", "8f", 0.1748, 0.0305, 0.4197]], "relaxed_in": "r²SCAN+rVV10", "before_relaxation": {"source": "a measured one from the Crystallography Open Database", "space_group": "C2/c", "cell": {"a": 21.982, "b": 4.13, "c": 14.451, "beta": 103.82}, "sites": [["C", "8f", 0.0322, 0.1069, 0.2875], ["C", "8f", 0.0579, 0.1859, 0.6543], ["C", "8f", 0.0798, 0.075, 0.7475], ["C", "8f", 0.0962, 0.3593, 0.6081], ["C", "8f", 0.1417, 0.1385, 0.7933], ["C", "8f", 0.158, 0.4186, 0.6561], ["C", "8f", 0.1811, 0.3093, 0.7491], ["H", "8f", 0.0466, 0.3353, 0.3014], ["H", "8f", 0.0805, 0.4358, 0.5449], ["H", "8f", 0.1848, 0.4652, 0.1252], ["H", "8f", 0.2232, 0.3515, 0.7817], ["S", "8f", 0.0201, 0.0819, 0.8976], ["Br", "8f", 0.1746, 0.0209, 0.419]]}}, "values": {"formation_energy_eV_per_atom": 0.057, "energy_above_hull_meV_per_atom": 179, "cohesive_energy_eV_per_atom": 5.16, "band_gap_eV": 2.95, "gap_is_direct": false, "least_direct_gap_eV": 3.0, "density_g_per_cm3": 2.15, "volume_Å3_per_atom": 11.91, "magnetic_order": "none", "covalent_groups_of_non_metals_per_formula_unit": {"C14H8Br2S2": 1}, "dimensions_of_bonding": 0, "is_polar": false, "nearest_neighbours_Å": {"C–H": 1.08, "C–C": 1.39, "C–S": 1.75, "C–Br": 1.9}, "neighbours": {"C1": "1 H at 1.09 Å, 2 C at 1.50 and 1.55 Å (C–C–C 110°) and 1 S at 1.85 Å", "C2": "2 C at 1.39 and 1.40 Å (122° apart) and 1 S at 1.75 Å", "C3": "3 C (1 at 1.39, 1 at 1.40 and 1 at 1.50 Å)", "C4, C6 and C7": "1 H at 1.08 Å and 2 C at 1.39 Å (C–C–C 119 to 121°)", "C5": "2 C at 1.39 Å (122° apart) and 1 Br at 1.90 Å", "H1, H2, H3 and H4": "1 C at 1.08 to 1.09 Å", "S": "2 C at 1.75 and 1.85 Å (93° apart)", "Br": "1 C at 1.90 Å"}, "lowest_mixture_of_other_formulas": [{"formula": "C", "share_of_atoms": 0.519}, {"formula": "H3SBr", "space_group": "R3m", "share_of_atoms": 0.385, "formation_energy_eV_per_atom": -0.253, "structure_is_from": "OQMD"}, {"formula": "CH4", "space_group": "I-43m", "share_of_atoms": 0.096, "formation_energy_eV_per_atom": -0.258, "structure_is_from": "the Materials Project"}], "energy_above_that_mixture_meV_per_atom": 179}, "measured": ["Measured at 123 K: a = 21.982 Å, b = 4.130 Å, c = 14.451 Å and β = 103.82° (Journal of Organic Chemistry, 2013; COD 4028463). The relaxed volume is 2.8% smaller. In the measured cell, the relaxed fractional coordinates put every atom but H within 0.05 Å of its measured place, and every H within 0.17 Å. A measured place of H is often rough, above all where it was found with X-rays, which hardly see H and put it too near the atom that it is bonded to."], "notes_on_the_results": {"notes": ["DFT reaches this structure both by itself and after a learned potential has taken the relaxation's first steps. No distortion of lower symmetry was looked for, except any that an order of spins or orbitals brings, so the crystal may be unstable against one.", "The strongest bonds, judged by their lengths, form separate C₁₄H₈S₂Br₂ groups, and the shortest contact between those is H–H at 2.29 Å. Between atoms other than H it is S–S at 3.29 Å.", "No moments survive from a start with parallel spins.", "The band gap is indirect, from Γ to the zone-boundary point k = (1, 0, 0). At their nearest, the two edges' k-points lie 0.30 Å⁻¹ apart. The least direct gap lies at the zone-boundary point k = (1, 0, 0). Here k is in the reciprocal axes of the conventional cell."]}, "run_times": {"relaxation_and_ground_state": ["The learned potential PET-MAD, first guess at the structure, which DFT may not use (52 atoms): 39 s on 4 vCPUs (AMD EPYC).", "r²SCAN+rVV10 single point, 2 runs (52 atoms, spin-polarised): 9 s (20 k-points) and 13 s (15 k-points) on 16 vCPUs.", "r²SCAN+rVV10 relaxation, 5 runs (52 atoms): from 10 s (20 k-points, 2 steps) to 22 s (15 k-points, 13 steps) on 16 vCPUs (AMD EPYC), summing to 76 s.", "r²SCAN+rVV10 single point with band energies, 2 runs (52 atoms, 20 k-points): 21 s (bands at 64 k-points) and 35 s (bands at 10 k-points) on 16 vCPUs.", "Together these used 44 vCPU-minutes."]}}